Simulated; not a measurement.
{"formula": "BaPdAgSb2", "space_group": "P4/nmm", "property": "plasma frequency and Fermi velocity", "method": {"name": "r²SCAN+rVV10", "program": "The DFT code and BoltzTraP2 26.3.1", "known_error": "In our tests on 28 metals, its plasma frequencies missed the measured ones by 13% in the median and were mostly too high, most of all in the magnets Fe and FeSn, at 1.7 and 2.6 times the measured."}, "notes": ["BoltzTraP2 interpolated the bands from 1350 irreducible k-points. The sums over the Fermi surface are at 300 K, without spin–orbit coupling. The plasma frequency is Drude's, unscreened. All electrons are taken to have one mean free path λ, which isn't calculated. Correlations that make electrons heavier are left out."], "values": {"plasma_frequency_eV": 3.74, "rms_fermi_velocity_1e5_m_per_s": 6.02, "resistivity_times_mean_free_path_1e-16_ohm_m2": 22.5, "lowest_plasma_frequency_eV": 2.73, "highest_plasma_frequency_eV": 4.16, "resistivity_times_mean_free_path_along_best_axis_1e-16_ohm_m2": 18.8, "resistivity_times_mean_free_path_along_worst_axis_1e-16_ohm_m2": 36.6}, "structure": {"origin_choice": 2, "cell": {"a": 4.829, "c": 10.962}, "sites": [["Ba", "2c", 0.25, 0.25, 0.2398], ["Pd", "2a", 0.75, 0.25, 0], ["Ag", "2c", 0.25, 0.25, 0.6374], ["Sb", "2b", 0.75, 0.25, 0.5], ["Sb", "2c", 0.25, 0.25, 0.8878]], "relaxed_in": "r²SCAN+rVV10", "starting_structure": "a calculated one from the Open Quantum Materials Database"}, "ground_state": {"method": "r²SCAN+rVV10", "program": "dft", "energy_above_hull_meV_per_atom": 82, "magnetic_order": "none"}, "notes_on_the_results": {"notes": ["The plasma frequency is 4.16 eV in the ab plane and 2.73 along c, with a root mean square of 3.74. On their own k-mesh, these sums have 0.38 states per eV and atom at the Fermi level.", "The resistivity times λ is 18.8 × 10⁻¹⁶ Ω m² in the ab plane and 36.6 along c, with a harmonic mean of 22.5.", "The remaining notes are on the crystal's structure and ground state.", "The crystal lies 82 meV per atom above another structure of this formula, one from OQMD in space group P4/nmm too but with its atoms arranged differently."]}, "run_times": {"this_property": ["r²SCAN+rVV10 single point with band energies, 9 runs (10 atoms, 192 k-points): from 8 s (bands at 40 k-points) to 42 s (bands at 1,350 k-points) on 16 vCPUs (Intel Xeon), summing to 4.2 min.", "BoltzTraP2, band interpolation and Boltzmann transport, 5 runs (10 atoms, 6 bands): from 5 s (92 irreducible k-points) to 17 s (1,350 irreducible k-points) on 4 vCPUs (AMD EPYC), summing to 44 s.", "Together these used 71 vCPU-minutes."]}}